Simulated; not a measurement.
{"formula": "Ba2TaS4", "space_group": "I4/mmm", "property": "plasma frequency and Fermi velocity", "method": {"name": "r²SCAN+rVV10", "program": "The DFT code and BoltzTraP2 26.3.1", "known_error": "In our tests on 28 metals, its plasma frequencies missed the measured ones by 13% in the median and were mostly too high, most of all in the magnets Fe and FeSn, at 1.7 and 2.6 times the measured."}, "notes": ["BoltzTraP2 interpolated the bands from 385 irreducible k-points. The sums over the Fermi surface are at 300 K, without spin–orbit coupling. The plasma frequency is Drude's, unscreened. All electrons are taken to have one mean free path λ, which isn't calculated. Correlations that make electrons heavier are left out.", "These are the figures of the magnetic order that is given, and can change much with that order."], "caution": "The crystal's structure or ground state is in some doubt; see the notes after the results.", "values": {"plasma_frequency_eV": 2.61, "rms_fermi_velocity_1e5_m_per_s": 5.05, "resistivity_times_mean_free_path_1e-16_ohm_m2": 40.6, "lowest_plasma_frequency_eV": 0.29, "highest_plasma_frequency_eV": 3.19, "resistivity_times_mean_free_path_along_best_axis_1e-16_ohm_m2": 27.2, "resistivity_times_mean_free_path_along_worst_axis_1e-16_ohm_m2": null}, "structure": {"cell": {"a": 4.781, "c": 15.737}, "sites": [["Ba", "4e", 0, 0, 0.357], ["Ta", "2a", 0, 0, 0], ["S", "4c", 0, 0.5, 0], ["S", "4e", 0, 0, 0.1613]], "relaxed_in": "r²SCAN+rVV10", "starting_structure": "a calculated one from the Alexandria database"}, "ground_state": {"method": "r²SCAN+rVV10", "program": "dft", "energy_above_hull_meV_per_atom": 29, "magnetic_order": "antiferromagnetic"}, "notes_on_the_results": {"notes": ["The plasma frequency is 3.19 eV in the ab plane and 0.29 along c, with a root mean square of 2.61. On their own k-mesh, these sums have 0.26 states per eV and atom at the Fermi level.", "The resistivity times λ is 27.2 × 10⁻¹⁶ Ω m² in the ab plane and 2400 along c, with a harmonic mean of 40.6. A product of over 999 isn't given as a value, since it is only rough, and the k-mesh's noise can make it far too low.", "The remaining notes are on the crystal's structure and ground state.", "Only some starts reach its moments, and DFT often gives such a metal moments that the real one lacks, so this one's may not be real."]}, "run_times": {"this_property": ["r²SCAN+rVV10 single point with band energies, 7 runs (14 atoms, 256 k-points, spin-polarised): from 16 s (bands at 30 k-points) to 47 s (bands at 320 k-points) on 16 vCPUs (AMD EPYC), summing to 3.9 min.", "BoltzTraP2, band interpolation and Boltzmann transport, 4 runs (14 atoms, 12 bands): from 5 s (30 irreducible k-points) to 7 s (385 irreducible k-points) on 4 vCPUs (AMD EPYC), summing to 23 s.", "Together these used 63 vCPU-minutes."]}}